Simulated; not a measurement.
{"formula": "YMnSi2", "space_group": "Pnma", "property": "orbital make-up of the electronic states", "method": {"name": "r²SCAN, with Löwdin's projections of the states", "program": "our DFT code", "known_error": "In our tests on 61 crystals, our DFT code and VASP agreed within 0.05 eV on a centre and 1 point on a share nine times in ten, but another choice of orbitals often changes a share by 10 to 60% of itself, and typically moves a centre by 0.1 eV, or by 0.3 for an early metal's d and 0.7 for a metal's p."}, "notes": ["Our DFT code projects the states on free atoms' orbitals, made orthogonal by Löwdin's method, and our own script averages over energy, so counts and shares are approximate.", "A shell's centre is the mean energy of the middle 80% of its filled states, over all its element's atoms, and its marks are the means around their 10% and 90% points. Its count includes its share of the bonds, so a formally empty shell has one too.", "Energies are from the Fermi level, and states are counted down to −12 eV, or −17 for Y 4d and Si 3p. A shell may have gaps between its marks, so its centre is a mean and needn't be a level. Weight in a distant band can pull a mark far out, and the centre too.", "Densities of states are of both spins, and are converged to about 5%, except beside narrow peaks and in dips. Those at the Fermi level are averaged over about 0.1 eV, so beside a steep edge they take in its tail.", "The rest of the states lies in shells that aren't named, such as most elements' outer s, or in no orbital, as between the atoms. Most metals' empty p shells aren't projected on, so their neighbours' counts and shares take in part of that weight.", "The d shell of Y is wide enough to take in part of the neighbours' states, so its weight in the filled states and at the Fermi level can be too high.", "The remaining notes are on the crystal's structure and ground state.", "r²SCAN can give a metal moments that are too large, or that the real one lacks, and can choose the wrong order."], "structure": {"cell": {"a": 7.285, "b": 3.831, "c": 9.97}, "sites": [["Y", "4c", 0.1385, 0.25, 0.1298], ["Mn", "4c", 0.4915, 0.25, 0.8961], ["Si", "4c", 0.1636, 0.25, 0.8142], ["Si", "4c", 0.2199, 0.25, 0.4331]], "relaxed_in": "r²SCAN", "starting_structure": "a calculated one from the Alexandria database"}, "values": {"filled_shells": {"Y 4d": {"electrons_per_atom": 2.3, "centre_eV": -2.75, "lower_mark_eV": -7.9, "upper_mark_eV": -0.5}, "Mn 3d": {"electrons_per_atom": 5.8, "centre_eV": -2.48, "lower_mark_eV": -4.4, "upper_mark_eV": -0.7}, "Si 3p": {"electrons_per_atom": 3.0, "centre_eV": -3.69, "lower_mark_eV": -7.5, "upper_mark_eV": -1.2}}, "states_at_the_fermi_level_per_eV_per_atom": 0.55, "mean_states_per_eV_per_atom_in_ranges_from_the_fermi_level": {"−1.5 to 0 eV": 0.52, "−0.3 to 0 eV": 0.37, "0 to 0.3 eV": 0.48, "0 to 1.5 eV": 0.43}, "shares_at_the_fermi_level_percent": {"Mn 3d": 45, "Y 4d": 27, "Si 3p": 17, "the rest": 10}, "states_at_the_fermi_level_per_eV_per_atom_of_its_element": {"Y 4d": 0.6, "Mn 3d": 0.99, "Si 3p": 0.19}}, "ground_state": {"method": "r²SCAN", "program": "our DFT code", "energy_above_hull_meV_per_atom": 0, "magnetic_order": "antiferromagnetic"}, "notes_on_the_results": {"notes": ["Within 1.5 eV of the Fermi level the density of states, per eV and atom and averaged over about 0.1 eV, is highest (0.66) at −1.10 eV. Within 1.5 eV of the Fermi level it is lowest (0.24) at +0.60 eV."]}, "run_times": {"this_property": ["Our DFT code, r²SCAN single point with density of states (16 atoms, 180 k-points, 1,071-point k-mesh for the density of states, spin-polarised): 3.6 min on 16 vCPUs (Intel Xeon)."]}}